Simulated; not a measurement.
{"formula": "Co4N", "space_group": "Pm-3m", "property": "optical response and colour of a metal", "method": {"name": "r²SCAN", "program": "dft", "known_error": "In our tests on 21 metals, its reflectance near 633 nm missed the measured one by 4 percentage points in the median, but by 19 to 28 in copper, TiN and AuAl₂, and in an earlier test by 38 in VN."}, "notes": ["The spectrum is that of independent particles, without local fields or spin–orbit coupling. The free electrons' damping isn't calculated, but taken as 0.1 eV. The transitions between bands are smeared by 0.1 eV, and their lifetimes, which would smooth peaks and dips, are left out.", "A reflectance is a flat surface's at normal incidence, and the colour is that of its mirror reflection in daylight. They and ε are means over polarisations. The film is free-standing and has that mean ε, and the sunlight is AM1.5G. The sphere is far smaller than the wavelength, and a value for a range is a mean over photon energy. The dip is the lowest clear local minimum from 390 to 750 nm, and its place is only rough.", "These are the figures of the magnetic order that is given, and can change much with that order. The plasma energy and colour can be far off if the moments are false.", "The lowest plasmon is taken as the first energy at which ε₁ rises through zero with an ε₂ under 2, or under 5 if that zero is sharp. The strongest peak of energy loss can lie far higher. Over 8 eV ε₁ often grazes zero, so the plasmon can be many eV wide, and another zero could have counted. Its energy hasn't been tested against measurement.", "The remaining notes are on the crystal's structure and ground state.", "r²SCAN can give a metal moments that are too large, or that the real one lacks, and can choose the wrong order.", "r²SCAN puts the magnetic metals Cr, Fe and Co too low in energy beside many of their compounds, so this crystal's energy above the hull may be too high."], "structure": {"cell": {"a": 3.704}, "sites": [["Co", "1a", 0, 0, 0], ["Co", "3c", 0, 0.5, 0.5], ["N", "1b", 0.5, 0.5, 0.5]], "relaxed_in": "r²SCAN", "starting_structure": "a calculated one from the Materials Cloud three-dimensional crystals database, as copied in the data set Massive Atomic Diversity"}, "values": {"unscreened_plasma_energy_of_free_electrons_eV": 3.64, "lowest_plasmon_eV": 12.83, "interband_onset_eV": null, "reflectance_percent": {"450 nm": 42, "550 nm": 50, "633 nm": 57, "650 nm": 56}, "permittivity_at_633_nm": {"ε1": -3.4, "ε2": 20}, "dip_in_reflectance": {"wavelength_nm": 490, "reflectance_percent": 40}, "interband_ε2": {"0.5 eV": 58, "0.75 eV": 29, "1 eV": 39, "1.25 eV": 29, "1.5 eV": 26, "2 eV": 19, "3 eV": 14, "5 eV": 8.3}, "plasmonic_quality_−ε1/ε2_at_633_nm": 0.17, "colour_CIELAB": {"L*": 76, "a*": 6, "b*": 10, "C*": 11}, "sunlight_absorbed_by_an_opaque_piece_percent": 44, "daylight_through_a_10_nm_film_percent": 32, "absorption_of_a_small_sphere_in_water_um2_per_um3": {"400 to 700 nm": 17, "700 to 1350 nm": 5.4}, "mean_interband_ε2_from_800_to_2500_nm": 33}, "ground_state": {"method": "r²SCAN", "program": "dft", "energy_above_hull_meV_per_atom": 94, "magnetic_order": "ferromagnetic"}, "notes_on_the_results": {"notes": ["The mean ε₁ first rises through zero at 0.82 eV, but with an ε₂ of 34 that is too damped to count as a plasmon. The lowest zero that is sharp, or has little loss, is the plasmon at 12.83 eV.", "Up to 8 eV, the mean ε₂ of the transitions between bands has local peaks of 15 at 3.1 eV and 8.7 at 6.6 eV. It is already over 1 at 0.3 eV, the lowest energy that is looked at, so no onset is given. A clear window, in which it stays under 1 just above the plasmon, is looked for only where the plasmon lies under 5 eV.", "Between 0.5 and 5 eV, a small sphere of it in water absorbs with its most prominent peak at 2.36 eV, where its cross-section for each volume is 22 μm² per μm³ and ε is −0.71 + 11i. By 5 eV that cross-section has risen further, to 63. The sphere's plasmon needs ε₁ near −3.5 and a small ε₂."]}, "run_times": {"this_property": ["r²SCAN single point with independent-particle optics (5 atoms, 13×13×13 k-mesh, 38 empty bands, spin-polarised): 5.6 min on 4 vCPUs (Intel Xeon)."]}}